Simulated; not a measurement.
{"series": "Hf0.5Zr0.5O2 with 2n Tb on cation sites and n anion vacancies, in a cell of 32 formula units, stress-free", "what_changes": "the number n", "about": "These values are gathered from the members' own records, and the series may have further members that aren't given here. A pair of members is compared in the methods that have both. The methods disagree on it if two put it in opposite orders, each by more than any stated margin, and it's otherwise too close to tell if one is within that margin. Signs are counted likewise. A percentage is null where the mean size is within the margin. Agreement between methods doesn't show that they're right.", "quantities": [{"quantity": "the monoclinic (P2₁/c) phase's energy over the polar phase's, in meV per formula unit"}, {"quantity": "the tetragonal (P4₂/nmc) phase's energy over the polar phase's, in meV per formula unit"}, {"quantity": "the polar phase's gap, in eV", "methods_and_checks": ["DFT, from structures that the learned potential PET-MAD proposed. Each semilocal functional has its own relaxations, and any other method is a single point on those of r²SCAN+rVV10. The gap counts a defect's level. The nearest checks against measurements follow. The HSE06 gap, against a film of Hf0.5Zr0.5O2: 6% too high on 1 value (mark 10%). This met our marks."], "agreement": {"margin": 0.03, "all methods": {"on_each_pair's_order": {"agree": 5, "disagree": 0, "too_close_to_tell": 1}}, "r²SCAN against r²SCAN+rVV10": {"on_each_pair's_order": {"agree": 6, "disagree": 0}, "mean_difference": 0.0375, "mean_absolute_difference_as_percent_of_the_mean_size": 0.9}, "PBEsol against r²SCAN+rVV10": {"on_each_pair's_order": {"agree": 5, "disagree": 0, "too_close_to_tell": 1}, "mean_difference": -0.46, "mean_absolute_difference_as_percent_of_the_mean_size": 11.0}, "HSE06 against r²SCAN+rVV10": {"on_each_pair's_order": {"agree": 5, "disagree": 0, "too_close_to_tell": 1}, "mean_difference": 1.11, "mean_absolute_difference_as_percent_of_the_mean_size": 26.7}, "LDA against r²SCAN+rVV10": {"on_each_pair's_order": {"agree": 3, "disagree": 0}, "mean_difference": -0.463, "mean_absolute_difference_as_percent_of_the_mean_size": 11.1}}}, {"quantity": "the barrier to uniform reversal by the tetragonal structure, in meV per formula unit"}, {"quantity": "the barrier to uniform reversal across the cation planes, in meV per formula unit"}, {"quantity": "the barrier on the lowest free path found, in meV per formula unit"}, {"quantity": "the polarisation that reverses by the tetragonal structure, in μC/cm²", "methods_and_checks": ["DFT, from structures that the learned potential PET-MAD proposed. Each semilocal functional has its own relaxations, and any other method is a single point on those of r²SCAN+rVV10. The nearest checks against measurements follow, for r²SCAN+rVV10. The polarisation by the tetragonal route, against spontaneous ones inferred from Y-doped HfO2 films: 12% off on 3 values (mark 20%). This met our marks. That polarisation, against √3 times the remanent one of (111) HfO2 films with Ce, Y or Zr: 2.1 times as large on 5 values (mark 20%); the changes are 46% off; 2 of 2 go the right way. This missed our marks. A remanent value counts only the part of a film that is polar and switches."], "agreement": {"margin": 0.3, "all methods": {"on_each_pair's_order": {"agree": 1, "disagree": 0}}, "r²SCAN against r²SCAN+rVV10": {"on_each_pair's_order": {"agree": 1, "disagree": 0}, "mean_difference": -1.75, "mean_absolute_difference_as_percent_of_the_mean_size": 3.4}, "PBEsol against r²SCAN+rVV10": {"on_each_pair's_order": {"agree": 1, "disagree": 0}, "mean_difference": 0.6, "mean_absolute_difference_as_percent_of_the_mean_size": 1.2}, "LDA against r²SCAN+rVV10": {"on_each_pair's_order": {"agree": 1, "disagree": 0}, "mean_difference": 2.6, "mean_absolute_difference_as_percent_of_the_mean_size": 5.1}}}, {"quantity": "the polarisation that reverses across the cation planes, in μC/cm²", "methods_and_checks": ["DFT, from structures that the learned potential PET-MAD proposed. Each semilocal functional has its own relaxations, and any other method is a single point on those of r²SCAN+rVV10. The nearest checks against measurements follow, for r²SCAN+rVV10. The polarisation by the tetragonal route, against spontaneous ones inferred from Y-doped HfO2 films: 12% off on 3 values (mark 20%). This met our marks. That polarisation, against √3 times the remanent one of (111) HfO2 films with Ce, Y or Zr: 2.1 times as large on 5 values (mark 20%); the changes are 46% off; 2 of 2 go the right way. This missed our marks. A remanent value counts only the part of a film that is polar and switches."]}]}